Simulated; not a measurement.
{"formula": "BaCu2Si", "space_group": "Cmcm", "property": "Bader charges", "method": {"name": "r²SCAN, with Bader's analysis of the density", "program": "our DFT code", "known_error": "In our tests on over 100 crystals, our DFT code's and VASP's mean charges of an element differed by 0.01 e in the median, and by about 0.3 e at most, in perchlorates, where our DFT code's match a calculation with all the electrons."}, "notes": ["A Bader charge is not an oxidation state: in a salt it's usually smaller, and in an alloy it also counts how the atoms share the space.", "Our own script averages the atoms' charges, and gives any maximum of the density on a bond between two like atoms of a non-metal or metalloid to those atoms.", "Electrons between the atoms, as in an electride, count as an atom's unless the density has a maximum there."], "structure": {"cell": {"a": 4.024, "b": 12.131, "c": 6.907}, "sites": [["Ba", "4c", 0, 0.0409, 0.25], ["Cu", "8f", 0, 0.3022, 0.0692], ["Si", "4c", 0, 0.7657, 0.25]], "relaxed_in": "r²SCAN", "starting_structure": "a calculated one from the Alexandria database"}, "values": {"mean_charges_e": {"Ba": 1.13, "Cu": -0.4, "Si": -0.33}, "mean_basin_volumes_Å3": {"Ba": 28.8, "Cu": 18.4, "Si": 18.7}}, "ground_state": {"method": "r²SCAN", "program": "our DFT code", "energy_above_hull_meV_per_atom": 51, "magnetic_order": "none"}, "notes_on_the_results": {"notes": ["The remaining notes are on the crystal's structure and ground state.", "The crystal lies 51 meV per atom above another structure of this formula, one from Alexandria in space group P6_3/mmc."]}, "run_times": {"this_property": ["Our DFT code, r²SCAN single point with Bader charges (8 atoms, 480 k-points): 53 s on 4 vCPUs (Intel Xeon)."]}}